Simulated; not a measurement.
{"formula": "La3ZrP5", "space_group": "P6_3/mcm", "property": "relaxed structure and formation energy", "method": {"name": "r²SCAN", "program": "dft", "known_error": "On compounds other than oxides and halides in our tests, it missed measured formation enthalpies by 0.06 eV per atom and volumes by 1.6% on average. Its competing phases and elements may have used any of our builds. Put on one zero, their energies agreed within 0.13 meV per atom in nine of ten, but about one magnetic run in fifty ended in another state."}, "notes": ["A learned potential took the relaxation's first steps, and DFT finished it. No distortion of lower symmetry was looked for, except any that an order of spins or orbitals brings, so the crystal may be unstable against one.", "The hull is built from a list of measured and predicted phases of these elements, in the same method. Most of those were relaxed by a learned potential and then loosely by DFT, which in a few left the potential's cell as it was.", "In our tests the cohesive energies of 22 transition metals missed by 0.4 eV per atom on average, and a compound carries its elements' errors in proportion.", "The states at the Fermi level are averaged over about 0.1 eV.", "A label such as P1 counts that element's sites, in the structure's order.", "Our list of phases has no other structure of this formula, so none was compared."], "structure": {"cell": {"a": 8.824, "c": 6.002}, "sites": [["La", "6g", 0.3848, 0, 0.25], ["Zr", "2b", 0, 0, 0], ["P", "4d", "1/3", "2/3", 0], ["P", "6g", 0.751, 0, 0.25]], "relaxed_in": "r²SCAN", "before_relaxation": {"source": "a calculated one from the Alexandria database", "space_group": "P6_3/mcm", "cell": {"a": 8.793, "c": 5.973}, "sites": [["La", "6g", 0.3846, 0, 0.25], ["Zr", "2b", 0, 0, 0], ["P", "4d", "1/3", "2/3", 0], ["P", "6g", 0.7481, 0, 0.25]]}}, "values": {"formation_energy_eV_per_atom": -1.459, "energy_above_hull_meV_per_atom": 122, "cohesive_energy_eV_per_atom": 5.28, "band_gap_eV": 0.0, "states_at_fermi_level_per_eV_per_atom": 0.24, "unenhanced_sommerfeld_coefficient_mJ_per_K2_per_mol_of_atoms": 0.57, "density_g_per_cm3": 5.44, "volume_Å3_per_atom": 22.48, "magnetic_order": "none", "dimensions_of_bonding": 3, "is_polar": false, "nearest_neighbours_Å": {"Zr–P": 2.66, "La–P": 2.98, "P–P": 3.0}, "neighbours": {"La": "9 P (2 at 2.98, 4 at 3.13 and 3 at 3.23 Å) and 2 La at 3.63 Å", "Zr": "6 P at 2.66 Å and 2 Zr at 3.00 Å [ZrP₆ octahedron]", "P1": "2 P at 3.00 Å and 6 La at 3.13 Å", "P2": "2 Zr at 2.66 Å (69° apart) and 5 La (2 at 2.98 and 3 at 3.23 Å)"}, "shortest_distances_of_other_pairs_Å": {"La–Zr": 3.71}, "lowest_mixture_of_other_formulas": [{"formula": "LaP", "space_group": "Fm-3m", "share_of_atoms": 0.444, "formation_energy_eV_per_atom": -1.823, "structure_is_from": "the Materials Project"}, {"formula": "LaP2", "space_group": "Cc", "share_of_atoms": 0.333, "formation_energy_eV_per_atom": -1.275, "structure_is_from": "the Materials Project"}, {"formula": "ZrP", "space_group": "P6_3/mmc", "share_of_atoms": 0.222, "formation_energy_eV_per_atom": -1.557, "structure_is_from": "the Materials Project"}], "energy_above_that_mixture_meV_per_atom": 122}, "notes_on_the_results": {"notes": ["Through its 9 P, La shares faces with 10 La and 2 Zr, and corners with 8 La and 4 Zr. Through its 6 P, Zr shares faces with 6 La and 2 Zr, and corners with 12 La.", "The formation energy is relative to double hcp La, ω-Zr (lower in r²SCAN than its usual form) and black P (measured enthalpies usually start from red P or else from white P, which lies higher).", "The relaxed crystal is itself among the listed phases, one built by analogy.", "No lower state came from starting with parallel spins.", "Its electrons could fill whole bands, but these overlap the next by at least 1.11 eV."]}, "run_times": {"relaxation_and_ground_state": ["The learned potential PET-MAD, first guess at the structure, which DFT may not use (18 atoms): 10 s on 4 vCPUs (Intel Xeon).", "r²SCAN single point, 4 runs (18 atoms): from 18 s (96 k-points, light settings) to 38 s (96 k-points, spin-polarised, light settings) on 4 vCPUs (Intel Xeon), summing to 1.9 min.", "r²SCAN single point (18 atoms, 324 k-points): 7 s on 16 vCPUs (Intel Xeon).", "r²SCAN relaxation, 2 runs (18 atoms, 5 steps): 17 s (150 k-points) and 26 s (324 k-points) on 16 vCPUs (Intel Xeon).", "r²SCAN single point with band energies (18 atoms, 175 k-points, bands at 78 k-points): 15 s on 16 vCPUs (AMD EPYC).", "Together these used 26 vCPU-minutes."]}}